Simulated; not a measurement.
{"formula": "Zr2TiNi3PdAs4", "space_group": "Pm", "property": "Seebeck coefficient against doping and temperature", "of": {"carriers": "electrons"}, "method": {"name": "Boltzmann equation at a constant relaxation time, on HSE06's bands with spin–orbit coupling, as our own script fitted them to its levels and r²SCAN's", "program": "The DFT code and BoltzTraP2 26.3.1", "known_error": "In our tests on five undoped semimetals at 300 K, it had the wrong sign in two, and missed the measured coefficients by 8 to 79 μV/K, while it gave another, Fe₂VAl, a false gap of about 1 eV. In later tests with the DFT code on ScAs and WSi₂, whose bands overlap by over 1 eV, it had the right signs, and missed their small coefficients by up to 7 μV/K. Our only test on a doped crystal whose bands overlap by over 0.1 eV in r²SCAN was Cu₃SbSe₄, which is really a semiconductor, and there it missed measured coefficients by up to 370 μV/K."}, "notes": ["BoltzTraP2 interpolated the bands from 650 k-points that symmetry leaves distinct, and misses further points near the edges by about 3 meV.", "Each mass is that of one parabolic band with as many electrons and the same conductivity or Seebeck coefficient. Those are of the electrons alone, and count the undoped crystal's own among them.", "The values without an axis are for grains of all orientations side by side. In so low a symmetry the axes are the conductivity's principal ones, which are found anew at each doping and temperature.", "While one sign of carrier conducts, the coefficient depends on how the relaxation time changes with energy, and not on its length. The second set of values has scattering in proportion to the density of states, which in doped crystals missed measurements by more, nearly always falling short, and sometimes had the wrong sign. Among undoped semimetals it had the measured sign in CoSi, NbP, NbAs, TaAs and ScAs, but on r²SCAN's bands not in Fe₂VAl.", "Doping only moves the Fermi level in the static crystal's bands, which is crude at 10²¹ per cm³. Phonon drag and polarons are left out, and whether the crystal can be so doped or so heated isn't calculated."], "caution": "Some of these results are doubtful; see the notes after them.", "values": {"net_doping_per_cm3": [1e+18, 1e+19, 1e+20, 1e+21], "seebeck_coefficient_microvolt_per_K": {"300 K": [1, 0, -5, -42], "600 K": [-6, -7, -15, -63], "900 K": [-13, -13, -20, -63]}, "seebeck_coefficient_with_scattering_by_density_of_states_microvolt_per_K": {"300 K": [15, 15, 15, 23], "600 K": [12, 12, 15, 28], "900 K": [14, 14, 16, 30]}, "seebeck_coefficient_by_axis_microvolt_per_K": {"best conducting": {"300 K": [6, 5, 2, -49], "600 K": [14, 13, 6, -42], "900 K": [24, 23, 17, -30]}, "second": {"300 K": [-7, -8, -12, -31], "600 K": [-33, -34, -40, -75], "900 K": [-57, -58, -62, -84]}, "third": {"300 K": [3, 2, -7, -47], "600 K": [-13, -14, -25, -84], "900 K": [-35, -36, -43, -91]}}, "conductivity_over_relaxation_time_1e18_per_ohm_m_s": {"300 K": [20, 20, 20, 32], "600 K": [22, 22, 22, 31], "900 K": [25, 25, 25, 32]}, "conductivity_over_relaxation_time_by_axis_1e18_per_ohm_m_s": {"best conducting": {"300 K": [29, 29, 29, 39], "600 K": [32, 32, 32, 38], "900 K": [38, 38, 37, 39]}, "second": {"300 K": [20, 20, 20, 38], "600 K": [21, 22, 22, 37], "900 K": [24, 24, 25, 35]}, "third": {"300 K": [10, 10, 10, 20], "600 K": [12, 12, 12, 19], "900 K": [14, 14, 14, 20]}}, "undoped_seebeck_coefficient_microvolt_per_K": {"300 K": 1, "600 K": -6, "900 K": -13}, "undoped_seebeck_coefficient_with_scattering_by_density_of_states_microvolt_per_K": {"300 K": 15, "600 K": 12, "900 K": 14}, "undoped_seebeck_coefficient_by_axis_microvolt_per_K": {"best conducting": {"300 K": 6, "600 K": 14, "900 K": 24}, "second": {"300 K": -7, "600 K": -33, "900 K": -57}, "third": {"300 K": 3, "600 K": -13, "900 K": -35}}, "undoped_conductivity_over_relaxation_time_1e18_per_ohm_m_s": {"300 K": 20, "600 K": 22, "900 K": 25}, "undoped_conductivity_over_relaxation_time_by_axis_1e18_per_ohm_m_s": {"best conducting": {"300 K": 29, "600 K": 32, "900 K": 38}, "second": {"300 K": 20, "600 K": 21, "900 K": 24}, "third": {"300 K": 10, "600 K": 12, "900 K": 14}}, "undoped_carriers_of_each_sign_per_cm3": {"300 K": 1.9e+20, "600 K": 2.5e+20, "900 K": 3.8e+20}, "fermi_level_above_the_conduction_band_bottom_eV": {"300 K": [0.17, 0.17, 0.19, 0.34], "600 K": [0.16, 0.16, 0.18, 0.31], "900 K": [0.15, 0.15, 0.16, 0.27]}, "conductivity_mass_in_electron_masses": {"300 K": [0.54, 0.55, 0.6, 0.9], "600 K": [0.67, 0.67, 0.71, 1.0], "900 K": [0.9, 0.9, 0.93, 1.2]}, "seebeck_mass_in_electron_masses": {"300 K": [0.68, 0.69, 0.76, 1.6], "600 K": [0.9, 0.91, 0.97, 1.6], "900 K": [1.2, 1.2, 1.2, 1.6]}, "highest_power_factor_over_relaxation_time_1e10_W_per_m_K2_s": {"300 K": 5.6, "600 K": 13, "900 K": 13}, "doping_at_that_power_factor_per_cm3": {"300 K": 1e+21, "600 K": 1e+21, "900 K": 1e+21}, "seebeck_coefficient_at_that_power_factor_microvolt_per_K": {"300 K": -42, "600 K": -63, "900 K": -63}, "overlap_of_these_bands_eV": 0.34}, "structure": {"cell": {"a": 6.405, "b": 3.796, "c": 7.298, "beta": 90.18}, "sites": [["Zr", "1a", 0, 0, 0], ["Zr", "1b", 0.0662, 0.5, 0.3854], ["Ti", "1a", 0.5127, 0, 0.879], ["Ni", "1a", 0.9056, 0, 0.634], ["Ni", "1b", 0.1541, 0.5, 0.7501], ["Ni", "1b", 0.6891, 0.5, 0.1284], ["Pd", "1a", 0.392, 0, 0.2661], ["As", "1a", 0.2934, 0, 0.5959], ["As", "1a", 0.7739, 0, 0.322], ["As", "1b", 0.304, 0.5, 0.0513], ["As", "1b", 0.7734, 0.5, 0.7946]], "relaxed_in": "r²SCAN", "starting_structure": "a calculated one from the Open Quantum Materials Database"}, "ground_state": {"method": "r²SCAN", "program": "dft", "energy_above_hull_meV_per_atom": 28, "magnetic_order": "none"}, "notes_on_the_results": {"notes": ["The bands are r²SCAN's, corrected by a fit to HSE06's own levels at 69 k-points. Near the edges the fit misses a point that is left out of it by about 27 meV, on average.", "The bands have an overlap of 0.34 eV, against an overlap of 0.24 eV in r²SCAN with spin–orbit coupling. A narrow gap or an overlap can change much with the method, and these results with it.", "Within 0.3 eV of their bottom, the conduction bands have minima at a point near k = (0.12, 0, 0.48) (2 valleys, in one spin–orbit branch) and at the zone-boundary point k = (0, 0, 0.5) (one valley, in one spin–orbit branch, 0.01 eV higher). Here k is in the reciprocal axes of the conventional cell. Valleys with a barrier of under 15 meV between them count as one. Where the coupling parts the spins, a valley that is named for a point may lie beside it.", "If the real crystal has a gap, even HSE06 may leave it too narrow or closed, since the structure was relaxed without one, which can move the bonds that set it.", "The undoped crystal's own electrons and holes change the coefficient by 10 μV/K or more up to 10²⁰ per cm³ at 300 K, up to 10²¹ at 600 K and up to 10²¹ at 900 K, and the second set's often at heavier doping and lower temperature too. Those values, of which some even have their sign reversed, hang on the overlap, and on giving electrons and holes the same relaxation time.", "The undoped values hang on the overlap, and the coefficient above all on the assumption that electrons and holes have the same relaxation time. At 600 and 900 K the two sets disagree even in its sign, so the bands alone don't settle it.", "The highest power factor is sought among the dopings of 10¹⁷ to 10²¹ per cm³ that give the coefficient the carriers' own sign, and leave the Fermi level within 0.5 eV of the overlap. At 300, 600 and 900 K it is still rising at one of those limits. At 300, 600 and 900 K its coefficient is under 100 μV/K in size, so the carriers' own conduction of heat would leave a poor thermoelectric."]}, "run_times": {"this_property": ["r²SCAN+SOC single point with band energies, 13 runs (11 atoms, 288 k-points): from 59 s (bands at 75 k-points) to 3.7 min (bands at 85 k-points) on 16 vCPUs, summing to 27 min.", "Gaussian-process model of a hybrid's correction to the bands, 5 runs: 3 to 5 s each on 4 vCPUs (AMD EPYC), summing to 18 s.", "HSE06+SOC single point with band energies, 9 runs (11 atoms, 45 k-points, bands at 6 k-points, light settings): 83 s to 3.5 min each on 32 vCPUs, summing to 24 min.", "BoltzTraP2, band interpolation and Boltzmann transport (11 atoms, 18 bands, 650 irreducible k-points): 40 s on 4 vCPUs (AMD EPYC).", "BoltzTraP2, band interpolation and search for valleys (11 atoms, 18 bands, 650 irreducible k-points): 24 s on 4 vCPUs (AMD EPYC).", "Together these used 20 vCPU-hours."]}}